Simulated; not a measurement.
{"formula": "Cs2PtHgH6", "space_group": "P-3m1", "property": "effective masses", "method": {"name": "r²SCAN without spin–orbit coupling or phonons, as the bare bands' conductivity masses, averaged over each edge's carriers at 300 K", "program": "The DFT code and BoltzTraP2 26.3.1", "known_error": "In our tests against HSE06 with spin–orbit coupling, r²SCAN's mean masses were 8% off for the electrons of 12 semiconductors and 13% off for the holes of nine, which were mostly too light."}, "notes": ["A carrier's mass is the harmonic mean over directions.", "The distance to the next band is the least at one k-point, among the states within 0.1 eV of the edge.", "Spin–orbit coupling on its heavy atoms can change the masses markedly.", "The remaining notes are on the crystal's structure and ground state.", "The gap in r²SCAN is typically 20 to 30% too narrow, by our tests.", "With spin–orbit coupling a gap in r²SCAN is usually too narrow, so it needn't be nearer the real one than the gap without."], "values": {"electron_mass_mₑ": 0.96, "electron_masses_by_direction_mₑ": {"in the ab plane": 0.93, "along c": 1.0}, "electron_density_of_states_mass_mₑ": 2.0, "effective_density_of_conduction_states_at_300_K_per_cm3": 7.2e+19, "conduction_bottom_at": "L", "distance_to_the_next_conduction_band_eV": 0.66, "hole_mass_mₑ": 1.1, "hole_masses_by_direction_mₑ": {"in the ab plane": 3.8, "along c": 0.46}, "hole_density_of_states_mass_mₑ": 3.0, "effective_density_of_valence_states_at_300_K_per_cm3": 1.3e+20, "valence_top_at": "H", "distance_to_the_next_valence_band_eV": 0.39}, "structure": {"cell": {"a": 6.03, "c": 8.072}, "sites": [["Cs", "2d", "1/3", "2/3", 0.1859], ["Pt", "1a", 0, 0, 0], ["Hg", "1b", 0, 0, 0.5], ["H", "6i", 0.1284, 0.8716, 0.8828]], "relaxed_in": "r²SCAN", "starting_structure": "a calculated one from the Alexandria database"}, "ground_state": {"method": "r²SCAN", "program": "dft", "energy_above_hull_meV_per_atom": 74, "magnetic_order": "none"}, "run_times": {"this_property": ["r²SCAN single point with band energies (10 atoms, 36 k-points, bands at 31 k-points): 15 s on 4 vCPUs (Intel Xeon).", "r²SCAN single point with band energies, 4 runs (10 atoms, 36 k-points): from 8 s (bands at 254 k-points) to 19 s (bands at 320 k-points) on 16 vCPUs, summing to 50 s.", "BoltzTraP2, band interpolation and Boltzmann transport (10 atoms, 4 bands, 426 irreducible k-points): 4 s on 4 vCPUs (AMD EPYC).", "Together these used 15 vCPU-minutes."]}}